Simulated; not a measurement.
{"formula": "TiNbMnCo", "space_group": "P4mm", "property": "magnetocrystalline anisotropy and orbital moments", "method": {"name": "r²SCAN with spin–orbit coupling, in the projected form, by second variation, summed by tetrahedra", "program": "dft", "known_error": "On 20 ferromagnetic metals in our tests, given their measured structures and orders, it had the measured easy direction for 16 and the anisotropy constant within a factor of two for 10, but another order can reverse its sign. r²SCAN has no unique form for spins that can tilt. On 60 random magnets with small cells, in the DFT code but with smearing, older PAW data and coarser k-meshes, the spin–orbit part in its multicollinear form, which we trust less, differed from the projected form's by a median of 21%, and had the other sign for 6. In the projected form, second variation came within 10% of self-consistent runs for 56 of the 58 of those that had both."}, "notes": ["The anisotropy is for 0 K, and includes the dipolar energy. We haven't tested the orbital moments against measurements.", "The remaining notes are on the crystal's structure and ground state.", "r²SCAN puts the magnetic metals Cr, Fe and Co too low in energy beside many of their compounds, so one that has been made can seem unstable, most of all where that element is among its competing phases.", "r²SCAN can give a metal moments that are too large, or that the real one lacks, and can choose the wrong order."], "structure": {"cell": {"a": 3.03, "c": 5.995}, "sites": [["Ti", "1a", 0, 0, 0], ["Nb", "1a", 0, 0, 0.4903], ["Mn", "1b", 0.5, 0.5, 0.2445], ["Co", "1b", 0.5, 0.5, 0.7528]], "relaxed_in": "r²SCAN", "starting_structure": "a calculated one from the Alexandria database"}, "values": {"anisotropy_constant_MJ_per_m3": -0.11, "anisotropy_energy_meV_per_magnetic_atom": -0.037, "easy_plane_at_right_angles_to": "c", "direction_is_clear_of_the_k_point_error": true, "field_that_turns_it_out_of_the_plane_T": 1.2, "spin_magnetisation_T": 0.22, "orbital_moments_μB": {"spins along c": {"Ti": -0.002, "Nb": -0.003, "Mn": 0.0, "Co": 0.049}, "spins along a": {"Ti": -0.008, "Nb": -0.004, "Mn": 0.003, "Co": 0.049}}}, "ground_state": {"method": "r²SCAN", "program": "dft", "energy_above_hull_meV_per_atom": 70, "magnetic_order": "ferromagnetic"}, "notes_on_the_results": {"notes": ["Spin–orbit coupling is added to the collinear state by second variation. In r²SCAN the spin moments within atomic spheres are Nb 0.06, Mn −0.23, Co 1.42 μB.", "The spins lie in the plane at right angles to c. Along c they cost 0.0372 meV per magnetic atom more, so K = −0.108 MJ/m³, to within about 0.022 from the k-points and how they are summed.", "In meV per magnetic atom, the energy along a less that along c is made of −0.0273 from spin–orbit coupling in second variation with smearing, +0.0047 from removing the smearing and −0.0147 from the dipolar fields between the atoms (without a sample's shape). Half the change in each element's spin–orbit energy is Ti +0.0107, Nb −0.0181, Mn −0.0068, Co −0.0133. That splits what two elements cause together equally between them, and would add up to the first part if second order were exact.", "Orbital moments are means over a site's atoms, projected on orthogonalised (Löwdin) atomic orbitals, in second variation, and positive where parallel to the atom's spin.", "As a magnet it has no easy axis, and so no magnetic hardness.", "The dipolar part is summed over the spin density of the run without spin–orbit coupling. It leaves out each atom's field on itself, taking an atom to be all the points that lie nearest to it. With touching spheres as the atoms, it would be −0.0138 meV per magnetic atom, in place of −0.0147.", "In its projected form, r²SCAN sees the spin density only along the direction that is being tested, so a tilt of the spins away from that direction has no exchange field.", "The finest k-mesh has 6,912 points. The directions' energies are summed on it by tetrahedra, which have no smearing but converge more slowly with the k-mesh. The density, the spin and orbital moments and the elements' shares have a Gaussian smearing of 0.1 eV. The PAW data and the cutoff, of 561 eV, are the defaults of the DFT code."]}, "run_times": {"this_property": ["r²SCAN single point (4 atoms, 864 k-points, spin-polarised): 19 s on 4 vCPUs (Intel Xeon).", "NumPy and SciPy, dipolar sum over the spin density: 1 s on 4 vCPUs (Intel Xeon).", "r²SCAN single point with force-theorem magnetic anisotropy, continued from the converged state (4 atoms, 864 k-points, 6,912-point k-mesh for the non-self-consistent bands, spin-polarised): 2.0 min on 4 vCPUs (Intel Xeon).", "Together these used 9.5 vCPU-minutes."]}}